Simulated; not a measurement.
{"formula": "InNbO4", "space_group": "C2/m", "property": "relaxed structure and formation energy", "method": {"name": "r²SCAN", "program": "dft", "known_error": "On oxides and halides in our tests, it missed measured formation enthalpies by 0.07 eV per atom and volumes by 1% on average. Its competing phases and elements may have used any of our builds. Put on one zero, their energies agreed within 0.13 meV per atom in nine of ten, but about one magnetic run in fifty ended in another state."}, "notes": ["A learned potential took the relaxation's first steps, and DFT finished it. No distortion of lower symmetry was looked for, except any that an order of spins or orbitals brings, so the crystal may be unstable against one.", "The hull is built from a list of measured and predicted phases of these elements, in the same method. Most of those were relaxed by a learned potential and then loosely by DFT, which in a few left the potential's cell as it was.", "In our tests the cohesive energies of 22 transition metals missed by 0.4 eV per atom on average, and a compound carries its elements' errors in proportion.", "A label such as O1 counts that element's sites, in the structure's order.", "The formation energy is relative to tetragonal In, bcc Nb and O₂ molecules.", "In a wide-gap oxide of Ti, V, Nb, Ta, Mo or W, the gap in r²SCAN is typically 0 to 15% below the measured edge of absorption, by our tests."], "structure": {"cell": {"a": 13.252, "b": 3.89, "c": 6.967, "beta": 107.35}, "sites": [["In", "4i", 0.1942, 0, 0.2986], ["Nb", "4i", 0.0985, 0, 0.7177], ["O", "4i", 0.0502, 0, 0.3695], ["O", "4i", 0.1312, 0, 0.9877], ["O", "4i", 0.2468, 0, 0.6472], ["O", "4i", 0.3731, 0, 0.3051]], "relaxed_in": "r²SCAN", "before_relaxation": {"source": "a calculated one from the Open Quantum Materials Database", "space_group": "C2/m", "cell": {"a": 13.257, "b": 3.906, "c": 7, "beta": 107.46}, "sites": [["In", "4i", 0.1936, 0, 0.2985], ["Nb", "4i", 0.0986, 0, 0.719], ["O", "4i", 0.0515, 0, 0.3731], ["O", "4i", 0.1268, 0, 0.9901], ["O", "4i", 0.2479, 0, 0.6487], ["O", "4i", 0.3713, 0, 0.3014]]}}, "values": {"formation_energy_eV_per_atom": -2.465, "energy_above_hull_meV_per_atom": 45, "cohesive_energy_eV_per_atom": 5.83, "band_gap_eV": 3.99, "gap_is_direct": false, "least_direct_gap_eV": 4.29, "density_g_per_cm3": 5.26, "volume_Å3_per_atom": 14.28, "magnetic_order": "none", "dimensions_of_bonding": 3, "is_polar": false, "nearest_neighbours_Å": {"Nb–O": 1.8, "In–O": 2.08}, "neighbours": {"In": "6 O at 2.08 to 2.36 Å", "Nb": "6 O at 1.80 to 2.32 Å [NbO₆ octahedron, uneven bonds, angles 74 to 107°]", "O1": "2 Nb at 1.88 and 2.32 Å and 1 In at 2.11 Å", "O2": "1 Nb at 1.80 Å and 1 In at 2.08 Å (Nb–O–In 171°)", "O3": "3 In (2 at 2.09 and 1 at 2.32 Å) and 1 Nb at 2.16 Å", "O4": "2 Nb at 2.00 Å (154° apart) and 1 In at 2.36 Å"}, "shortest_distances_of_other_pairs_Å": {"Nb–Nb": 3.36, "In–In": 3.37, "In–Nb": 3.4}, "lowest_mixture_of_other_formulas": [{"formula": "Nb2O5", "space_group": "C2/c", "share_of_atoms": 0.583, "formation_energy_eV_per_atom": -2.889, "structure_is_from": "the Materials Project"}, {"formula": "In2O3", "space_group": "Ia-3", "share_of_atoms": 0.417, "formation_energy_eV_per_atom": -1.851, "structure_is_from": "the Materials Project"}], "energy_above_that_mixture_meV_per_atom": -9}, "measured": ["Measured on NbInO4 (P2/c): volume 11.96 Å³/atom (diffraction)."], "notes_on_the_results": {"notes": ["Through its 6 O, In shares edges with 2 In and 3 Nb, and corners with 2 In (In–O–In 137°) and 2 Nb. Through its 6 O, Nb shares edges with 3 In and 1 Nb, and corners with 2 In and 2 Nb (Nb–O–Nb 154°).", "The crystal lies 45 meV per atom above another structure of this formula, a measured one (COD 1524100) in space group P2/c. That structure has a formation energy of −2.510 eV per atom and 12.1 Å³ per atom, and is listed with 12 atoms in its primitive cell. On its own mesh of k-points, that structure's gap is 3.8 eV in r²SCAN.", "The relaxed crystal is itself among the listed phases, one built by analogy.", "No moments survive from a start with parallel spins.", "The band gap is indirect, from a point near k = (0, 0.51, 0) to the zone-boundary point k = (1, 0, 0). The least direct gap lies at a point near k = (1, 0.34, −0.5). Here k is in the reciprocal axes of the conventional cell."]}, "run_times": {"relaxation_and_ground_state": ["The learned potential PET-MAD, first guess at the structure, which DFT may not use (12 atoms): 15 s on 4 vCPUs (AMD EPYC).", "r²SCAN single point, 2 runs (12 atoms): 17 s (240 k-points) and 18 s (72 k-points, spin-polarised) on 4 vCPUs (AMD EPYC).", "r²SCAN relaxation (12 atoms, 72 k-points, 6 steps): 9 s on 16 vCPUs (AMD EPYC).", "r²SCAN single point with band energies (12 atoms, 72 k-points, bands at 113 k-points): 7 s on 16 vCPUs (AMD EPYC).", "r²SCAN single point with band energies (12 atoms, 72 k-points, bands at 21 k-points): 9 s on 4 vCPUs (AMD EPYC).", "Together these used 8.2 vCPU-minutes."]}}